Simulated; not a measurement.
{"formula": "Mn2CrTe6", "space_group": "P-31m", "property": "magnetic ground state among collinear orders", "method": {"name": "r²SCAN+rVV10", "program": "dft", "known_error": "On metals of V to Ni other than oxides and halides in our tests, it told rightly whether a magnet has a net moment or is an antiferromagnet in 82 of 96, made strong magnets' net moments 14% too large on average, and gave moments to 13 of 22 that have no magnetic order. Its competing phases and elements may have used one too. Put on one zero, their energies agreed within 0.13 meV per atom in nine of ten, but about one magnetic run in fifty ended in another state."}, "notes": ["The moments are spins alone, and a site's is that within a sphere whose radius is about 0.4 of its atom's shortest bond.", "The values with spin–orbit coupling rest on a further run, with no atom moved and the spins started along c. All the others leave it out.", "Plain r²SCAN's moments in the antiferromagnetic metals that we tested were about right where the measured ones are large, but 1 to 2 μB too high where those are about 2 μB or less. Plain r²SCAN also gives moments, small or large, to many metals that have no magnetic order."], "caution": "Some of these results are doubtful; see the notes after them.", "structure": {"cell": {"a": 6.803, "c": 5.932}, "sites": [["Mn", "2c", "1/3", "2/3", 0], ["Cr", "1a", 0, 0, 0], ["Te", "6k", 0.3347, 0, 0.2484]], "relaxed_in": "r²SCAN+rVV10", "starting_structure": "a calculated one from the Alexandria database"}, "values": {"magnetic_order": "antiferromagnetic", "kind_of_order_is_decided_in_this_method": false, "net_moment_μB_per_formula_unit": 0.0, "site_moments_μB": {"Mn": [3.59, -3.59], "Cr": [3.11, -3.11], "Te": [0.18, -0.18]}, "with_spin_orbit": {"sizes_of_spin_moments_μB": {"Mn": 3.6, "Cr": 3.12, "Te": 0.16}}, "without_it_on_the_same_k_points": {"sizes_of_spin_moments_μB": {"Mn": 3.6, "Cr": 3.12, "Te": 0.18}}, "list_of_orders": [{"order": "parallel spins", "energy_meV_per_magnetic_atom": 0}, {"order": "the ground state's order (spins opposed in none of the Mn–Mn pairs at 3.88 Å and all at 6.06 Å)", "energy_meV_per_magnetic_atom": 8.2}, {"order": "spins opposed in 1/3 of the Mn–Mn pairs at 3.88 Å and none at 6.06 Å", "energy_meV_per_magnetic_atom": 47}, {"order": "spins opposed in 2/3 of the Mn–Mn pairs at 3.88 Å and none at 6.06 Å", "energy_meV_per_magnetic_atom": 54}, {"order": "spins opposed in all of the Mn–Mn pairs at 3.88 Å and all at 6.06 Å", "energy_meV_per_magnetic_atom": 87}, {"order": "Cr opposed to Mn", "energy_meV_per_magnetic_atom": 99}]}, "ground_state": {"method": "r²SCAN+rVV10", "program": "dft", "energy_above_hull_meV_per_atom": 0}, "notes_on_the_results": {"notes": ["By their coarse meshes of k-points, the list's energies can be several meV off.", "The magnetic order is undecided, since the lowest states are too close to rank with confidence. One of them has a net moment of 8.6 μB per formula unit, and the values are for another. Spins are parallel out to 3.93 Å, and opposed in all of the Cr–Cr pairs at 5.93 Å and in all of the Mn–Mn pairs at 5.93 Å. The spins form alternating (001) layers, 5.9 Å apart.", "This is the lowest state found from 11 collinear starts. The list's distances and energies, per Mn or Cr atom, are from rougher runs with fewer k-points, on the structure relaxed from parallel spins. With the two compared states relaxed and with the full k-points, this state lies 1.6 meV per Mn or Cr atom below parallel spins. The list leaves out further states, from +60 up."]}}